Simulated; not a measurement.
{"formula": "Ga2SbS4", "space_group": "P4/nnc", "property": "relaxed structure and formation energy", "method": {"name": "r²SCAN", "program": "dft", "known_error": "On compounds other than oxides and halides in our tests, it missed measured formation enthalpies by 0.06 eV per atom and volumes by 1.6% on average. Its competing phases and elements may have used any of our builds. Put on one zero, their energies agreed within 0.13 meV per atom in nine of ten, but about one magnetic run in fifty ended in another state."}, "notes": ["A learned potential took the relaxation's first steps, and DFT finished it. No distortion of lower symmetry was looked for, except any that an order of spins or orbitals brings, so the crystal may be unstable against one.", "The values with spin–orbit coupling rest on a further run, with no atom moved. All the others leave it out.", "The hull is built from a list of measured and predicted phases of these elements, in the same method. Most of those were relaxed by a learned potential and then loosely by DFT, which in a few left the potential's cell as it was.", "A label such as Ga1 counts that element's sites, in the structure's order.", "Our list of phases has no other structure of this formula, so none was compared.", "The gap in r²SCAN is typically 20 to 30% too narrow, by our tests.", "With spin–orbit coupling a gap in r²SCAN is usually too narrow, so it needn't be nearer the real one than the gap without."], "values": {"formation_energy_eV_per_atom": -0.657, "energy_above_hull_meV_per_atom": 0, "cohesive_energy_eV_per_atom": 3.52, "band_gap_eV": 2.55, "gap_is_direct": false, "least_direct_gap_eV": 2.67, "density_g_per_cm3": 3.82, "volume_Å3_per_atom": 24.21, "magnetic_order": "none", "formation_energy_with_spin_orbit_eV_per_atom": -0.654, "band_gap_with_spin_orbit_eV": 2.38, "least_direct_gap_with_spin_orbit_eV": 2.54, "dimensions_of_bonding": 3, "is_polar": false, "nearest_neighbours_Å": {"Ga–S": 2.29, "Sb–S": 2.78}, "neighbours": {"Ga1": "4 S at 2.29 Å [GaS₄ tetrahedron, angles 98 to 117°]", "Ga2": "4 S at 2.30 Å [GaS₄ tetrahedron, angles 97 to 116°]", "Sb": "4 S at 2.78 Å and 1 Sb at 3.05 Å [SbS₄, flat, with angles of 90 and 179°]", "S": "2 Ga at 2.29 and 2.30 Å (83° apart) and 1 Sb at 2.78 Å"}, "shortest_distances_of_other_pairs_Å": {"Ga–Ga": 3.02}, "lowest_mixture_of_other_formulas": [{"formula": "Ga2S3", "space_group": "Cc", "share_of_atoms": 0.714, "formation_energy_eV_per_atom": -0.813, "structure_is_from": "the Materials Project"}, {"formula": "Sb2S3", "space_group": "Pnma", "share_of_atoms": 0.238, "formation_energy_eV_per_atom": -0.304, "structure_is_from": "the Materials Project"}, {"formula": "Sb", "share_of_atoms": 0.048}], "energy_above_that_mixture_meV_per_atom": -4}, "structure": {"origin_choice": 2, "cell": {"a": 7.486, "c": 12.097}, "sites": [["Ga", "4c", 0.25, 0.75, 0.75], ["Ga", "4d", 0.25, 0.75, 0], ["Sb", "4e", 0.25, 0.25, 0.1241], ["S", "16k", 0.0847, 0.59, 0.6258]], "relaxed_in": "r²SCAN", "before_relaxation": {"source": "a guess, made by putting other elements into another crystal's structure, and relaxing or resizing it with learned potentials", "space_group": "P4/nnc", "origin_choice": 2, "cell": {"a": 7.467, "c": 12.022}, "sites": [["Ga", "4c", 0.25, 0.75, 0.75], ["Ga", "4d", 0.25, 0.75, 0], ["Sb", "4e", 0.25, 0.25, 0.1237], ["S", "16k", 0.085, 0.5871, 0.6259]]}}, "notes_on_the_results": {"notes": ["Through its 4 S, each Ga shares edges with 2 Ga, and corners with 4 Sb. Through its 4 S, Sb shares corners with 8 Ga.", "The formation energy is relative to α-Ga, rhombohedral Sb and orthorhombic S₈.", "The relaxed crystal is itself among the listed phases, one built by analogy with a form of BiGa₂S₄.", "No moments survive from a start with parallel spins.", "The band gap is indirect, from A to a point near k = (0.4, 0, 0). The least direct gap lies at A. Here k is in the reciprocal axes of the conventional cell."]}, "run_times": {"relaxation_and_ground_state": ["The learned potential PET-MAD, first guess at the structure, which DFT may not use (28 atoms): 17 s on 4 vCPUs (AMD EPYC).", "r²SCAN single point, 2 runs (28 atoms): 17 s (8 k-points) and 39 s (18 k-points, spin-polarised) on 4 vCPUs (AMD EPYC).", "r²SCAN single point (28 atoms, 75 k-points): 10 s on 16 vCPUs (AMD EPYC).", "r²SCAN relaxation (28 atoms, 18 k-points, 6 steps): 14 s on 16 vCPUs (AMD EPYC).", "r²SCAN single point with band energies, 2 runs (28 atoms, 18 k-points): 15 s (bands at 31 k-points) and 17 s (bands at 25 k-points) on 16 vCPUs (AMD EPYC).", "r²SCAN+SOC single point with band energies, 2 runs (28 atoms, 8 k-points): 22 s (bands at 11 k-points) and 23 s (with a search for the band edges over many further k-points) on 16 vCPUs (AMD EPYC).", "Together these used 32 vCPU-minutes."]}}